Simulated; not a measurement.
{"formula": "Zr2SnSb3", "space_group": "P-4m2", "property": "Bader charges", "method": {"name": "r²SCAN, with Bader's analysis of the density", "program": "our DFT code", "known_error": "In our tests on over 100 crystals, our DFT code's and VASP's mean charges of an element differed by 0.01 e in the median, and by about 0.3 e at most, in perchlorates, where our DFT code's match a calculation with all the electrons."}, "notes": ["Sites are numbered by element in the order of the structure's list, and are given only where an element's atoms differ by 0.05 e or more.", "A Bader charge is not an oxidation state: in a salt it's usually smaller, and in an alloy it also counts how the atoms share the space.", "Our own script averages the atoms' charges, and gives any maximum of the density on a bond between two like atoms of a non-metal or metalloid to those atoms.", "Electrons between the atoms, as in an electride, count as an atom's unless the density has a maximum there.", "The values leave out spin–orbit coupling."], "values": {"mean_charges_e": {"Zr": 1.45, "Sn": -0.32, "Sb": -0.86}, "charges_of_unlike_sites_e": {"Sb1": -0.71, "Sb2": -0.93}, "mean_basin_volumes_Å3": {"Zr": 16.0, "Sn": 24.1, "Sb": 29.7}}, "structure": {"cell": {"a": 4.072, "c": 8.767}, "sites": [["Zr", "2g", 0, 0.5, 0.2646], ["Sn", "1a", 0, 0, 0], ["Sb", "1b", 0.5, 0.5, 0], ["Sb", "2g", 0, 0.5, 0.6142]], "relaxed_in": "r²SCAN", "starting_structure": "a calculated one, made by putting other elements into a structure from the Materials Project or the Crystallography Open Database and relaxing it with the learned potential PET-OMat"}, "ground_state": {"method": "r²SCAN", "program": "our DFT code", "energy_above_hull_meV_per_atom": 28, "magnetic_order": "none"}, "notes_on_the_results": {"notes": ["The remaining notes are on the crystal's structure and ground state.", "The crystal lies 28 meV per atom above another structure of this formula, one from our own calculations in space group Pmc2_1."]}, "run_times": {"this_property": ["Our DFT code, r²SCAN single point with Bader charges (6 atoms, 576 k-points): 26 s on 4 vCPUs (AMD EPYC)."]}}